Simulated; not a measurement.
{"formula": "NiTcCl6", "space_group": "P-31m", "property": "band gap", "method": {"name": "HSE06, without phonons or spin–orbit coupling", "program": "dft", "known_error": "In our tests on 44 magnetic insulators of 3d metals, HSE06 missed the measured gap, mostly an edge of absorption, by 0.7 eV on average, and was usually too wide."}, "notes": ["Whether the gap is direct is judged in the zone of the magnetic cell, which is 4 times as large as the crystal's primitive cell and folds its bands.", "Excitations within a partly filled d shell can absorb light far below this gap.", "An atomic sphere holds only a third to three quarters of a 4d or 5d ion's spin.", "The remaining notes are on the crystal's structure and ground state.", "r²SCAN+U+rVV10 can choose the wrong magnetic order, or give one to a crystal that really has none."], "caution": "The crystal's structure or ground state is in some doubt; see the notes after the results.", "structure": {"cell": {"a": 6.085, "c": 5.923}, "sites": [["Ni", "1a", 0, 0, 0], ["Tc", "1b", 0, 0, 0.5], ["Cl", "6k", 0.3069, 0, 0.2556]], "relaxed_in": "r²SCAN+U+rVV10 (U = 2.4 eV on Ni)", "starting_structure": "a calculated one from the Alexandria database"}, "values": {"band_gap_eV": 3.08, "gap_type": "direct", "least_direct_gap_eV": 3.08, "sizes_of_the_largest_moments_within_atomic_spheres_μB": {"Tc": 2.12, "Ni": 1.66}}, "ground_state": {"method": "r²SCAN+U+rVV10", "program": "dft", "energy_above_hull_meV_per_atom": 28, "band_gap_eV": 1.96, "magnetic_order": "antiferromagnetic"}, "notes_on_the_results": {"notes": ["The remaining notes are on the crystal's structure and ground state.", "The crystal's relaxation began in space group C2/m with 8 atoms in the primitive cell, and ended within 0.03 Å of the higher symmetry of space group P-31m.", "In its magnetic order, a distortion shifts atoms by up to 0.02 Å, which is averaged out in the structure that is given."]}, "run_times": {"this_property": ["HSE06 single point with band energies (32 atoms, 12 k-points, bands at 7 k-points, spin-polarised): 1.9 min on 32 vCPUs (AMD EPYC)."]}}